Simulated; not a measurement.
{"formula": "ThRhSb", "space_group": "F-43m", "property": "surface energy and band edges", "of": {"face": "(1 1 1)", "terminations": ["half a plane of Sb, with Rh at 0.96 Å beneath it as cut", "half a plane of Sb, with Th at 1.93 Å beneath it as cut"]}, "method": {"name": "r²SCAN+rVV10 on a slab", "program": "dft"}, "notes": ["The cut leaves half of one plane on each side, and a face that ends in a whole plane can have very different values.", "The cut breaks 15.5 Th–Sb (3.34 Å), 10.4 Rh–Sb (2.89 Å) and 5.2 Th–Rh (2.89 Å) bonds per nm², for the two new faces together.", "The slab's two sides differ, so its energy and stress are their means, and any pair of numbers is in the order of the terminations.", "The slab is bare and stoichiometric. A learned potential (PET-OMat) chose its cut.", "The values leave out spin–orbit coupling.", "The remaining notes are on the crystal's structure and ground state.", "Without spin–orbit coupling, a narrow gap in r²SCAN+rVV10 of a compound of Sb, Te, Hg or Tl can be too wide as well as too narrow."], "caution": "Some of these results are doubtful; see the notes after them.", "structure": {"cell": {"a": 6.679}, "sites": [["Th", "4a", 0, 0, 0], ["Rh", "4c", 0.25, 0.25, 0.25], ["Sb", "4b", 0.5, 0.5, 0.5]], "relaxed_in": "r²SCAN+rVV10", "starting_structure": "a calculated one from the Materials Project", "slab": {"atoms": 36, "thickness_A": 23.1, "surface_cell": {"a": 4.72, "b": 8.18, "gamma": 90.0}}}, "values": {"mean_surface_energy_J_per_m2": null, "ionisation_energy_eV": null, "electron_affinity_eV": null}, "ground_state": {"method": "r²SCAN+rVV10", "program": "dft", "energy_above_hull_meV_per_atom": 0, "magnetic_order": "none"}, "notes_on_the_results": {"notes": ["As cut, the slab has an electric field inside, from a polar cut or from charge that passes between its sides, and it wasn't relaxed. Another termination of this face needn't have one. Such a field tilts a slab's levels, and makes its energy depend on its thickness. So its figures are unreliable, and none is given as a value."], "on_the_method": {"known_error": "None applies, since it gives no value."}}, "run_times": {"this_property": ["The learned potential PET-OMat, first guess at the structure, which DFT may not use (3 atoms): 7 s on 4 vCPUs (AMD EPYC).", "The learned potential PET-OMat, screening and relaxations of candidate slabs, 3 runs (at most 128 atoms): from 20 s (1 face) to 84 s (8 faces) on 16 vCPUs (AMD EPYC), summing to 2.3 min.", "r²SCAN+rVV10 relaxation in a fixed cell, 10 runs (cell with vacuum): from 14 s (12 atoms, 25 k-points, 5 steps) to 56 s (21 atoms, 64 k-points, 5 steps) on 16 vCPUs (AMD EPYC), summing to 5.2 min.", "r²SCAN+rVV10 single point, 14 runs: from 16 s (12 atoms, 144 k-points, cell with vacuum) to 1.9 min (36 atoms, 84 k-points, cell with vacuum) on 16 vCPUs, summing to 9.3 min.", "r²SCAN+rVV10 single point, 12 runs: from 9 s (3 atoms, 450 k-points) to 42 s (3 atoms, 2,448 k-points) on 4 vCPUs (AMD EPYC), summing to 4.7 min.", "r²SCAN+rVV10 single point with band energies, 2 runs (cell with vacuum): 55 s (30 atoms, 30 k-points, bands at 22 k-points) and 65 s (42 atoms, 25 k-points, bands at 16 k-points) on 16 vCPUs (AMD EPYC).", "r²SCAN+rVV10 single point with band energies (3 atoms, 6×6×6 k-mesh, bands at 1 k-point): 5 s on 4 vCPUs (AMD EPYC).", "HSE06 single point with band energies (3 atoms, 6×6×6 k-mesh, bands at 3 k-points): 14 s on 16 vCPUs (AMD EPYC).", "HSE06 single point, 4 runs (cell with vacuum): from 31 s (12 atoms, 25 k-points) to 1.8 min (30 atoms, 9 k-points) on 16 vCPUs (AMD EPYC), summing to 4.2 min.", "Together these used 6.5 vCPU-hours.", "These runs were for 5 cuts of its faces together."]}}